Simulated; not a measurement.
{"formula": "Al2Ge2O7", "space_group": "C2/c", "property": "barrier to an ion's migration", "of": {"ion": "Al", "charge": 3, "mechanism": "interstitial", "path": "the easiest"}, "method": {"name": "r²SCAN in a supercell, on paths from nudged elastic bands in the learned potential PET-MAD", "program": "The DFT code, with UPET 0.3.1 and ASE 3.30 for the paths", "known_error": "For insulators' own interstitials we have compared only four barriers with measurements, and plain r²SCAN was 0.2 to 0.4 eV too low for F in three fluorites, and 0.06 for Ag in AgBr."}, "notes": ["The barrier is the least energy, above the lowest form of one isolated interstitial, at which the hops that were found join into an endless path. The energy to make the interstitial, its binding to other defects, and zero-point motion are left out.", "The supercell has 88 atoms and repeats every 9.8 Å, with the crystal's lattice held. The interstitial is made by adding Al³⁺, against a uniform background charge, so no polaron goes with it. A real interstitial may take a lower charge than that.", "The potential's own figures, the hops' lengths and the size corrections come from structures that the learned potential PET-MAD relaxed and DFT didn't. The potential was trained on r²SCAN, and has no notion of charge.", "Each energy has its own size correction, for the strain between the defect and its periodic copies, which the potential finds in a cell of 264 atoms. By a sum over point charges, the charge's interaction with its copies makes the barrier too low by about 0.4 eV divided by the static permittivity, which wasn't calculated.", "The search follows a limited number of forms and hops, and can miss a lower path.", "Fixed settings of the search for hops, unless a run says otherwise: BFGS relaxes the defect's forms to 0.015 eV/Å or for 150 steps, whichever comes first. Each hop is first relaxed halfway along, in up to 5 of the roomiest ways past the atoms in between. Only hops that may bear on a barrier, and a few more, get a band, by one of those ways. Another way gets one only if its middle lies below that band's top, so a lower way can be missed. A band starts with 5 to 9 images between its ends, and has springs of 1 eV/Å² and the improved tangent. FIRE moves it to 0.3 eV/Å or for 25 steps, and then, with its top image climbing and looser limits for the others, to 0.04 eV/Å or for 80 steps. A band that passes a resting place is split there. A top image that hasn't settled is then moved on its own, by BFGS. A hop is given up if its ends relax to other places, if over 0.12 eV/Å is left on its top image, or if an atom jumps over 2.2 Å between images. In a larger cell BFGS relaxes each form and saddle to 0.01 eV/Å or for 110 steps, with a saddle kept from moving along its band. Any band still running 120 minutes into the search is stopped, and so is any relaxation at 180 minutes.", "Fixed settings of DFT's correction of a hop: it takes up to 10 quasi-Newton steps, which start from the potential's force constants and move no atom over 0.2 Å. They end once the next is predicted to change the energy by under 0.02 eV, or 0.06 after the last that is allowed, and that change is added. A saddle whose first forces reach 0.15 eV/Å (rms) is also tested by a step off it, if any step is left.", "The remaining notes are on the crystal's structure and ground state.", "The gap in r²SCAN is typically 20 to 30% too narrow, by our tests."], "structure": {"cell": {"a": 7.159, "b": 7.742, "c": 9.716, "beta": 110.5}, "sites": [["Al", "8f", 0.1706, 0.0769, 0.4788], ["Ge", "8f", 0.2406, 0.2518, 0.7945], ["O", "4e", 0, 0.6657, 0.25], ["O", "8f", 0.1008, 0.0831, 0.1026], ["O", "8f", 0.2111, 0.2723, 0.3714], ["O", "8f", 0.2135, 0.4314, 0.1016]], "relaxed_in": "r²SCAN", "starting_structure": "a measured one from the Crystallography Open Database"}, "values": {"barrier_eV": 0.91, "path_crosses_the_crystal": "in the ab plane", "hops_calculated_in_DFT": [{"between": "form B and form D", "length_Å": 1.59, "saddle_above_the_lowest_form_eV": 0.8}, {"between": "form B and form A", "length_Å": 2.15, "saddle_above_the_lowest_form_eV": 0.91}, {"between": "form B and form D", "atoms_move_by_Å": [2.15, 1.57], "saddle_above_the_lowest_form_eV": 0.93}, {"between": "form B and form C", "atoms_move_by_Å": [2.15, 1.42], "saddle_above_the_lowest_form_eV": 0.94}], "energy_above_the_lowest_form_eV": {"form B": 0.0, "form A": 0.08}, "neighbours_of_the_ion_that_moves_farthest": {"at_the_limiting_saddle": "4 O at 1.74 to 1.97 Å", "nearest_other_atom_there": "O at 2.22 Å", "nearest_O_there_had_they_not_moved": "1.59 to 2.77 Å"}, "size_correction_in_the_barrier_eV": -0.06, "by_the_learned_potential_alone": {"barrier_eV": 0.84, "energies_along_the_limiting_hop_without_size_correction_eV": [0.0, 0.25, 0.61, 0.92, 0.8, 0.26, 0.0], "limiting_hop_bows_by_Å": 0.3}}, "ground_state": {"method": "r²SCAN", "program": "dft", "energy_above_hull_meV_per_atom": 28, "magnetic_order": "none"}, "notes_on_the_results": {"notes": ["As the potential relaxes it, without DFT, the interstitial can rest in several forms. Form A is at (0.48, 0.01, 0.61), with 4 O at 1.74 to 1.86 Å and 1 Al at 2.52 Å. Form B, which is 0.05 eV lower, is a pair of Al atoms 3.33 Å apart, in place of one on a site of Al. Form C, which is 0.17 eV higher, is at (0.46, 0.06, 0.79), with 4 O at 1.76 to 1.86 Å and 3 Ge at 2.63 to 3.02 Å. Form D, which is 0.32 eV higher, is at (0.52, 0.14, 0.05), with 5 O at 1.77 to 2.05 Å and 3 Al at 2.65 to 3.03 Å.", "The path also needs 1 other kind of hop, with a lower saddle, which this calculation left to the potential. The path that was followed crosses the crystal along ⟨110⟩. With other hops, which only the potential followed here and puts no higher than the limiting one, a path crosses the crystal in the ab plane.", "On the potential's interstitial and saddle, r²SCAN found forces of 0.15 eV/Å (rms). Relaxing them in r²SCAN moved atoms by up to 0.12 Å. That took 2 steps for the interstitial and 1 step for the saddle.", "Of 20 candidate hops, the potential has a finished band for 12. With no correction for the cell's size, it has the limiting hop's top at 0.92 eV. The lowest hops that this calculation left to the potential are one from form C to form C, of 1.12 Å along [1 0 −1], with its top at 0.34 eV; one from form A to form C, of 0.98 Å, at 0.36 eV; one from form A to form D, of 1.34 Å, at 0.43 eV. Those with no finished band include one from form A to form A, of 2.27 Å, whose roughly relaxed middle lies at 1.55 eV.", "No barrier is given for all three directions, since the search in the learned potential failed to reach the saddle of a hop that may decide the barrier, and a second search, in PET-OMat, gave no sound path either.", "In the supercell the potential has 0.92 eV for the saddle that limits its own easiest path, and on the same structures, with no atom moved, a second potential, PET-OMat, has 1.00 eV."]}, "run_times": {"this_property": ["The learned potential PET-MAD, relaxations and nudged elastic bands for an interstitial's hops, then single points of the smaller cell in PET-OMat (89 atoms, at least 12 paths, minima and saddles relaxed again with 265 atoms): 55 min on 16 vCPUs (AMD EPYC).", "The learned potential PET-MAD, finite-difference Hessian to precondition DFT's steps, 6 runs (89 atoms): 1.7 to 2.0 min each on 4 vCPUs (AMD EPYC), summing to 11 min.", "r²SCAN single point, 16 runs (89 atoms, 1 k-point, charged cell): 18 to 27 s each on 4 vCPUs (AMD EPYC), summing to 6.1 min.", "Together these used 16 vCPU-hours."]}}